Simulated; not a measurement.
{"material": "amorphous SiO₂/largely crystalline HfO₂ with an oxide layer of 50% Ba and 50% Nd", "family": "dipole layers between amorphous silica and largely crystalline hafnia", "design": {"dopant": "Ba", "codopant": "Nd", "share": 50}, "added_cations_1e14_per_cm2": {"Ba": 3.63, "Nd": 3.63}, "method": "Learned potentials made this structure. NEP89 quenched the two films, and PET-MAD relaxed them, and then, with every mass set to 25 u, melted the middle of the stack at 5000 K, held it at 3200 K for 4.5 ps, cooled it to 1400 K in 9 ps and then to 100 K, and relaxed it. r²SCAN in our DFT code at 500 eV (PAW, Γ point, dipole correction) then relaxed it for up to 12 steps, towards 0.12 eV/Å. Atoms tagged 0 stayed where the potentials put them, and those tagged 2 moved as one body. The undoped stacks' and crystalline oxides' values were calculated beforehand in our DFT code, with the same PAW files. A threshold shift is the vacuum step of a blank, which is the same stack with a layer of HfO₂, less this stack's. The learned potential is poor for open 4f shells, so it melted La in place of Nd, and only the DFT relaxation tells the two apart. There Nd is trivalent, with its 4f electrons held in the core, so their levels are left out of the gap.", "check_against_measurements": "This method missed its check: for six elements, differences between mean shifts were 0.32 V off, where 0.25 was allowed and predicting no change gives 0.44. That supports a large change's direction, and not its size. The other quantities are unchecked. No measured shift was compared for Ba. No measured shift was compared for Nd.", "limits": "There is no silicon channel, gate metal or fixed charge, and the layer was put at the interface by hand. The potentials have no explicit long-range electrostatics. PET-MAD's energies favour large dipoles more than r²SCAN's do, so it probably exaggerates differences between layers. The slab's free faces can set its gap. The melt's height is fixed by an assumed volume for each oxide, which the added thickness mostly repeats.", "note": "This is one small glass. Its step scatters from glass to glass by 0.6 to 1.2 V, depending on the layer, so only the mean of many is a prediction. A state's shares are as our DFT code divides it among the atoms, and another division would give other shares.", "caution": "Some of these results are doubtful; see the notes after them.", "zero_of_the_shifts": "The blank only adds HfO₂ to HfO₂, which should shift nothing, yet its vacuum step lies 0.26 ± 0.05 V from that of the stack with no layer, for an unknown cause. So the zero of these shifts is unsure by about that much, and those from the blank were mostly more negative than the measured ones.", "threshold_shift_of_all_cells_V": {"mean": -1.04, "standard_error": 0.076, "cells": 128, "mean_from_the_stack_with_no_layer": -0.775}, "r2SCAN": {"vacuum_step_hafnia_less_silica_eV": 0.384, "slab_gap_eV": 3.529, "highest_filled_state_shares": {"Si": 0.03, "O": 0.95, "Hf": 0.01, "Nd": 0.01, "Ba": 0.0}, "lowest_empty_state_shares": {"Si": 0.28, "O": 0.67, "Hf": 0.0, "Nd": 0.0, "Ba": 0.05}, "threshold_shift_V": -2.358, "largest_force_left_eV_per_angstrom": 0.09, "dopants": {"Ba": {"effective_coordination_number": 4.87, "oxygen_bond_angstrom": 2.69, "share_of_its_oxygens_on_Si": 0.71, "share_of_its_oxygens_on_Hf": 0.38}, "Nd": {"effective_coordination_number": 5.64, "oxygen_bond_angstrom": 2.415, "share_of_its_oxygens_on_Si": 0.42, "share_of_its_oxygens_on_Hf": 0.58}}, "Si_O_Si_bridges": 42, "oxygens_on_one_Si": 12, "O_O_bonds": 0}, "structure_from_the_learned_potentials": {"cell_angstrom": [10.5, 10.5, 30.0], "elements": "Si Si O O O Si O Si Si O O Si O O Si O O O O O O Si O O Si Si Si Si O O O Si O O O O Si O Si O O O O O Si O O O Si O O Si O Si O O Si O O O Si O Si O O O O O Si O Si O O O O Hf O Hf O Hf O O Hf O Hf Hf O O Hf O O O Hf O Hf O Hf O O O Hf O Hf O Hf Hf O Hf O O O O O O O O O O O O Hf O O O O Hf Hf O O Hf O O O Hf Hf Hf O Hf O O Hf O O O O Nd O Ba Ba Nd O O Ba Ba O Nd O O Nd O O O", "tags": "011011000100011110110110101111011001110111111100100100111010000011000100212111112222122221121212211111221112212111212121221212121222212221112211111111111111111111", "positions_angstrom": [[5.265, 9.789, 6.422], [7.566, 5.741, 9.435], [0.71, 8.735, 17.07], [4.364, 3.748, 6.827], [8.701, 5.419, 10.555], [2.105, 8.141, 16.382], [2.082, 4.79, 7.478], [4.171, 7.804, 8.436], [0.012, 1.104, 7.149], [4.018, 10.024, 11.892], [4.382, 6.175, 8.155], [0.307, 8.926, 6.158], [2.952, 1.602, 7.632], [9.324, 10.193, 12.351], [7.563, 8.06, 10.91], [9.494, 4.494, 14.209], [5.705, 5.5, 12.482], [5.263, 8.869, 7.8], [0.128, 4.124, 11.673], [0.233, 0.043, 14.607], [6.665, 4.502, 8.948], [4.954, 8.794, 11.342], [1.764, 2.907, 9.382], [0.81, 10.486, 6.261], [10.466, 0.53, 13.112], [8.231, 9.89, 6.395], [1.668, 6.933, 11.648], [6.331, 6.834, 13.185], [3.124, 6.132, 11.73], [1.415, 0.464, 12.271], [0.596, 0.721, 8.648], [4.254, 4.992, 11.917], [3.24, 4.292, 15.601], [3.448, 6.298, 5.787], [4.139, 8.991, 5.496], [6.498, 9.343, 10.956], [2.418, 10.064, 11.415], [6.691, 2.599, 10.996], [2.056, 1.378, 8.966], [1.942, 8.535, 11.308], [8.92, 8.387, 10.036], [1.638, 6.992, 15.385], [6.68, 6.932, 10.117], [3.466, 1.866, 14.514], [10.302, 5.122, 10.453], [1.38, 3.561, 14.021], [1.498, 8.148, 5.367], [10.365, 4.466, 8.954], [10.447, 3.645, 13.231], [6.758, 9.815, 5.736], [2.825, 8.132, 7.577], [5.843, 3.412, 9.918], [8.307, 6.558, 8.247], [2.994, 7.885, 5.97], [4.25, 8.142, 10.024], [2.684, 0.355, 10.005], [3.008, 3.399, 14.31], [8.932, 0.849, 6.786], [7.709, 7.461, 12.409], [9.318, 9.075, 5.469], [3.603, 5.219, 7.047], [0.397, 2.699, 7.039], [4.455, 2.186, 7.434], [5.073, 0.924, 6.597], [4.572, 4.238, 10.512], [0.868, 6.334, 10.319], [5.297, 2.321, 8.833], [10.45, 8.149, 7.576], [1.056, 3.74, 8.148], [5.206, 7.95, 12.696], [9.045, 8.014, 8.406], [8.076, 9.159, 7.828], [2.083, 5.799, 24.573], [2.217, 1.807, 20.712], [9.078, 5.799, 24.57], [9.279, 8.121, 17.903], [8.354, 1.923, 15.825], [3.866, 5.85, 20.509], [2.083, 4.605, 21.005], [7.142, 0.484, 20.39], [9.071, 2.989, 24.629], [2.077, 0.548, 24.579], [0.329, 1.84, 24.207], [0.333, 0.587, 22.624], [9.093, 3.729, 19.066], [9.085, 9.678, 23.11], [9.083, 0.55, 24.581], [0.328, 3.313, 22.821], [3.83, 7.089, 24.206], [5.634, 1.888, 20.61], [3.524, 9.893, 18.82], [5.58, 8.238, 24.633], [7.116, 6.113, 20.351], [5.576, 0.548, 24.566], [1.851, 8.748, 19.127], [7.338, 0.581, 22.623], [2.081, 4.426, 23.102], [9.111, 5.06, 20.746], [3.828, 4.522, 18.99], [0.029, 2.525, 19.758], [5.551, 3.275, 19.142], [8.574, 9.848, 17.096], [9.076, 4.424, 23.104], [7.316, 5.835, 22.624], [0.572, 6.01, 20.483], [3.905, 0.592, 20.424], [9.954, 2.097, 12.992], [5.573, 4.428, 23.106], [2.083, 2.991, 24.63], [9.115, 6.655, 16.637], [2.08, 8.241, 24.632], [6.408, 10.419, 18.637], [2.015, 9.814, 20.979], [6.748, 6.599, 14.687], [7.335, 8.559, 22.821], [7.88, 2.096, 19.168], [5.576, 5.796, 24.584], [9.046, 10.285, 20.916], [3.818, 0.579, 22.618], [0.713, 4.879, 18.848], [5.581, 9.67, 23.102], [5.573, 2.989, 24.63], [2.315, 7.149, 20.438], [3.831, 8.555, 22.813], [7.826, 7.52, 19.166], [3.825, 1.839, 24.2], [2.104, 3.196, 19.247], [3.827, 3.303, 22.805], [5.533, 9.862, 21.05], [7.33, 7.088, 24.208], [0.333, 8.559, 22.811], [0.335, 5.836, 22.619], [7.323, 3.309, 22.811], [0.392, 0.73, 20.567], [0.333, 7.092, 24.202], [2.082, 9.677, 23.104], [3.834, 5.832, 22.622], [7.078, 0.962, 16.995], [3.864, 2.03, 18.874], [5.939, 2.682, 17.253], [7.326, 1.842, 24.202], [9.085, 8.239, 24.633], [5.747, 0.256, 15.767], [5.601, 4.636, 20.974], [2.77, 7.45, 17.747], [1.14, 4.977, 16.342], [3.06, 9.36, 15.959], [5.62, 1.266, 13.35], [9.706, 7.924, 14.293], [10.363, 0.952, 16.666], [3.81, 3.825, 12.944], [5.346, 7.023, 19.974], [8.612, 1.032, 10.414], [5.385, 8.258, 17.629], [9.486, 3.859, 17.169], [3.661, 1.02, 16.71], [0.026, 7.664, 19.488], [0.708, 6.724, 12.854], [7.822, 4.535, 15.848], [0.591, 10.395, 18.825], [1.663, 2.522, 17.384], [7.171, 4.733, 18.852]]}, "structure_after_r2SCAN": {"cell_angstrom": [10.5, 10.5, 30.0], "elements": "Si Si O O O Si O Si Si O O Si O O Si O O O O O O Si O O Si Si Si Si O O O Si O O O O Si O Si O O O O O Si O O O Si O O Si O Si O O Si O O O Si O Si O O O O O Si O Si O O O O Hf O Hf O Hf O O Hf O Hf Hf O O Hf O O O Hf O Hf O Hf O O O Hf O Hf O Hf Hf O Hf O O O O O O O O O O O O Hf O O O O Hf Hf O O Hf O O O Hf Hf Hf O Hf O O Hf O O O O Nd O Ba Ba Nd O O Ba Ba O Nd O O Nd O O O", "tags": "011011000100011110110110101111011001110111111100100100111010000011000100212111112222122221121212211111221112212111212121221212121222212221112211111111111111111111", "positions_angstrom": [[5.265, 9.789, 6.422], [7.555, 5.746, 9.43], [0.732, 8.919, 16.949], [4.364, 3.748, 6.827], [8.688, 5.428, 10.546], [2.098, 8.287, 16.241], [2.082, 4.79, 7.478], [4.171, 7.804, 8.436], [0.012, 1.104, 7.149], [4.031, 10.061, 11.899], [4.382, 6.175, 8.155], [0.307, 8.926, 6.158], [2.952, 1.602, 7.632], [9.454, 10.208, 12.412], [7.534, 8.046, 10.902], [9.28, 4.565, 14.003], [5.603, 5.497, 12.412], [5.263, 8.869, 7.8], [0.197, 4.215, 11.622], [0.31, 0.384, 14.66], [6.665, 4.502, 8.948], [4.949, 8.824, 11.35], [1.771, 2.908, 9.373], [0.81, 10.486, 6.261], [10.535, 0.667, 13.124], [8.231, 9.89, 6.395], [1.611, 7.007, 11.568], [6.266, 6.795, 13.154], [3.068, 6.217, 11.578], [1.484, 0.559, 12.289], [0.596, 0.721, 8.648], [4.144, 5.04, 11.821], [3.096, 4.625, 15.425], [3.448, 6.298, 5.787], [4.139, 8.991, 5.496], [6.497, 9.347, 10.956], [2.437, 10.118, 11.426], [6.648, 2.648, 11.015], [2.056, 1.378, 8.966], [1.91, 8.613, 11.286], [8.898, 8.382, 10.037], [1.563, 7.17, 15.246], [6.655, 6.936, 10.084], [3.365, 2.09, 14.514], [10.298, 5.189, 10.419], [1.192, 3.639, 14.062], [1.498, 8.148, 5.367], [10.365, 4.466, 8.954], [10.337, 3.735, 13.146], [6.758, 9.815, 5.736], [2.825, 8.132, 7.577], [5.813, 3.434, 9.911], [8.307, 6.558, 8.247], [2.994, 7.885, 5.97], [4.249, 8.185, 10.013], [2.703, 0.374, 9.999], [2.85, 3.592, 14.262], [8.932, 0.849, 6.786], [7.655, 7.428, 12.395], [9.318, 9.075, 5.469], [3.603, 5.219, 7.047], [0.397, 2.699, 7.039], [4.455, 2.186, 7.434], [5.073, 0.924, 6.597], [4.513, 4.254, 10.44], [0.801, 6.447, 10.221], [5.297, 2.321, 8.833], [10.45, 8.149, 7.576], [1.056, 3.74, 8.148], [5.172, 7.951, 12.688], [9.045, 8.014, 8.406], [8.076, 9.159, 7.828], [2.098, 6.115, 24.373], [2.272, 2.085, 20.48], [9.094, 6.115, 24.37], [9.284, 8.381, 17.733], [8.178, 2.138, 15.522], [3.863, 6.147, 20.316], [2.088, 4.888, 20.788], [7.177, 0.778, 20.209], [9.087, 3.305, 24.429], [2.093, 0.864, 24.379], [0.345, 2.156, 24.007], [0.349, 0.903, 22.424], [9.122, 3.988, 18.9], [9.1, 9.994, 22.91], [9.099, 0.866, 24.381], [0.344, 3.629, 22.621], [3.846, 7.404, 24.006], [5.664, 2.196, 20.396], [3.522, 10.138, 18.618], [5.595, 8.554, 24.433], [7.128, 6.389, 20.159], [5.591, 0.864, 24.366], [1.842, 8.999, 18.945], [7.354, 0.897, 22.423], [2.097, 4.742, 22.902], [9.124, 5.341, 20.566], [3.83, 4.788, 18.807], [0.065, 2.82, 19.614], [5.544, 3.59, 18.947], [8.553, 10.128, 16.925], [9.091, 4.74, 22.904], [7.332, 6.151, 22.423], [0.571, 6.285, 20.292], [3.952, 0.867, 20.205], [9.922, 2.171, 12.799], [5.589, 4.744, 22.906], [2.098, 3.306, 24.43], [9.188, 6.834, 16.539], [2.096, 8.557, 24.432], [6.397, 10.685, 18.481], [2.02, 10.106, 20.768], [6.644, 6.516, 14.656], [7.35, 8.875, 22.621], [7.965, 2.321, 18.963], [5.591, 6.112, 24.384], [9.076, 10.571, 20.717], [3.834, 0.895, 22.418], [0.696, 5.156, 18.622], [5.596, 9.986, 22.902], [5.588, 3.305, 24.43], [2.305, 7.431, 20.268], [3.847, 8.871, 22.613], [7.822, 7.794, 18.971], [3.841, 2.155, 23.999], [2.137, 3.462, 19.038], [3.843, 3.619, 22.605], [5.552, 10.165, 20.857], [7.345, 7.404, 24.008], [0.349, 8.875, 22.611], [0.35, 6.152, 22.418], [7.338, 3.625, 22.611], [0.424, 1.003, 20.364], [0.349, 7.408, 24.001], [2.097, 9.992, 22.904], [3.85, 6.148, 22.422], [6.992, 1.227, 16.848], [3.921, 2.278, 18.604], [6.101, 3.104, 17.048], [7.341, 2.158, 24.002], [9.101, 8.554, 24.433], [5.575, 0.515, 15.734], [5.615, 4.924, 20.756], [2.775, 7.641, 17.615], [1.0, 5.189, 16.217], [3.075, 9.461, 15.758], [5.506, 1.515, 13.376], [9.728, 8.076, 14.217], [10.212, 1.377, 16.595], [3.575, 3.91, 12.816], [5.354, 7.288, 19.761], [8.613, 1.077, 10.542], [5.372, 8.501, 17.426], [9.536, 3.884, 16.99], [3.431, 1.092, 16.592], [0.003, 7.955, 19.346], [0.647, 6.752, 12.758], [7.742, 4.568, 15.773], [0.621, 10.715, 18.587], [1.636, 2.742, 17.202], [7.226, 5.0, 18.656]]}, "notes_on_the_results": {"known_limit": "Where our DFT code holds a lanthanide's 4f shell in the core, it uses pslibrary's PAW files with an added f projector. That projector was set by agreement with VASP, so a repeat in VASP isn't wholly independent. "}, "run_times": ["melt and quench of 2 cells with the learned potential PET-MAD, 64 runs (162 atoms): 2,136 to 4,537 s each on 4 vCPUs (AMD EPYC, Intel Xeon).", "r²SCAN relaxation in our DFT code, 128 runs (162 atoms): 134 to 1,223 s each on 16 vCPUs (AMD EPYC, Intel Xeon).", "HSE06 single point in our DFT code, 4 runs (162 atoms): 414 to 756 s each on 16 vCPUs (AMD EPYC, Intel Xeon)."]}